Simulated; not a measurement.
{"formula": "CaCePt2As2", "space_group": "P-3m1", "property": "Bader charges", "method": {"name": "r²SCAN, with Bader's analysis of the density", "program": "our DFT code", "known_error": "In our tests on over 100 crystals, our DFT code's and VASP's mean charges of an element differed by 0.01 e in the median, and by about 0.3 e at most, in perchlorates, where our DFT code's match a calculation with all the electrons."}, "notes": ["A Bader charge is not an oxidation state: in a salt it's usually smaller, and in an alloy it also counts how the atoms share the space.", "Our own script averages the atoms' charges, and gives any maximum of the density on a bond between two like atoms of a non-metal or metalloid to those atoms.", "Electrons between the atoms, as in an electride, count as an atom's unless the density has a maximum there.", "The values leave out spin–orbit coupling.", "The remaining notes are on the crystal's structure and ground state.", "r²SCAN leaves the 4f electron of trivalent Ce at the Fermi level, which can make an insulator a metal. A partly filled 4f shell has several states in r²SCAN, and a calculation can end in one that is up to 0.1 eV per atom above the lowest.", "r²SCAN can give a metal moments that are too large, or that the real one lacks, and can choose the wrong order."], "caution": "The crystal's structure or ground state is in some doubt; see the notes after the results.", "structure": {"cell": {"a": 4.284, "c": 8.125}, "sites": [["Ca", "1a", 0, 0, 0], ["Ce", "1b", 0, 0, 0.5], ["Pt", "2d", "1/3", "2/3", 0.2534], ["As", "2d", "1/3", "2/3", 0.7507]], "relaxed_in": "r²SCAN", "starting_structure": "a calculated one from the Alexandria database"}, "values": {"mean_charges_e": {"Ca": 1.47, "Ce": 1.71, "Pt": -1.01, "As": -0.58}, "mean_basin_volumes_Å3": {"Ca": 13.6, "Ce": 19.7, "Pt": 25.4, "As": 22.5}}, "ground_state": {"method": "r²SCAN", "program": "our DFT code", "energy_above_hull_meV_per_atom": 0, "magnetic_order": "ferromagnetic", "kind_of_order_is_decided_in_this_method": false}, "notes_on_the_results": {"notes": ["The remaining notes are on the crystal's structure and ground state.", "The magnetic order is undecided, since the lowest states are too close to rank with confidence."]}, "run_times": {"this_property": ["Our DFT code, r²SCAN single point with Bader charges (6 atoms, 882 k-points, spin-polarised): 3.5 min on 4 vCPUs (Intel Xeon)."]}}